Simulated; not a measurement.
{"series": "Capture at the levels of Ga_Si in α-quartz SiO₂", "what_changes": "the charge", "about": "These values are gathered from the members' own records, and the series may have further members that aren't given here. A pair of members is compared in the methods that have both. The methods disagree on it if two put it in opposite orders, each by more than any stated margin, and it's otherwise too close to tell if one is within that margin. Signs are counted likewise. A percentage is null where the mean size is within the margin. Agreement between methods doesn't show that they're right.", "quantities": [{"quantity": "the level above the valence band, in eV", "methods_and_checks": ["DFT, in supercells of 120 to 224 sites, with the screened hybrid HSE06, r²SCAN with 1/ε∞ of exact exchange (DD-r²SCAN), the middle-range hybrid HISS and plain r²SCAN. Each has its own band edges and its own curves, along the line between the two charges' minima. A small v is a vacancy. HSE06's levels passed their lab check, missing 55 measured ones, mostly in Si, Ge and GaN, by 0.13 eV on average (10% of the gap), while HISS's and r²SCAN's failed it. HSE06's differences within a host missed by 0.14 eV, nearly their own mean size, its only three in oxides were about 0.4 eV too shallow, and no gate oxide or silicon nitride was checked."], "members": [{"member": "(+1/0)", "note": "Its own record has further notes. It's outside the gap in r²SCAN.", "HSE06": 0.19, "DD-r²SCAN": 1.84, "HISS": 0.71, "r²SCAN": -0.18}, {"member": "(0/-1)", "note": "Its own record has further notes.", "HSE06": 1.39, "DD-r²SCAN": 3.17, "HISS": 2.03, "r²SCAN": 0.81}], "agreement": {"margin": 0.03, "all methods": {"on_each_pair's_order": {"disagree": 0}}, "DD-r²SCAN against HSE06": {"on_each_member's_sign": {"agree": 2, "disagree": 0}, "on_each_pair's_order": {"disagree": 0}, "mean_difference": 1.72, "mean_absolute_difference_as_percent_of_the_mean_size": 217.1, "mean_absolute_difference_in_changes_between_members_as_percent_of_their_mean_size": 10.8}, "HISS against HSE06": {"on_each_member's_sign": {"agree": 2, "disagree": 0}, "on_each_pair's_order": {"disagree": 0}, "mean_difference": 0.58, "mean_absolute_difference_as_percent_of_the_mean_size": 73.4, "mean_absolute_difference_in_changes_between_members_as_percent_of_their_mean_size": 10.0}, "r²SCAN against HSE06": {"on_each_pair's_order": {"disagree": 0}, "mean_difference": -0.475, "mean_absolute_difference_as_percent_of_the_mean_size": 60.1, "mean_absolute_difference_in_changes_between_members_as_percent_of_their_mean_size": 17.5}}}, {"quantity": "the mean of the two charges' relaxation energies, in eV", "methods_and_checks": ["DFT, in supercells of 120 to 224 sites, with the screened hybrid HSE06, r²SCAN with 1/ε∞ of exact exchange (DD-r²SCAN), the middle-range hybrid HISS and plain r²SCAN. Each has its own band edges and its own curves, along the line between the two charges' minima. A small v is a vacancy. These missed their lab check: 20 in HSE06, mostly in GaN, were too large by 0.17 eV on average (53% of their mean), as an offset and not a factor, though changes within a host were good to 28%."], "members": [{"member": "(+1/0)", "note": "Its own record has further notes. HSE06's and HISS's rest on an extended curve.", "HSE06": 1.05, "DD-r²SCAN": 1.6, "HISS": 1.5, "r²SCAN": 0.38}, {"member": "(0/-1)", "note": "Its own record has further notes. r²SCAN's rests on an extended curve.", "HSE06": 1.25, "DD-r²SCAN": 1.74, "HISS": 1.63, "r²SCAN": 0.57}], "agreement": {"margin": 0.03, "all methods": {"on_each_member's_sign": {"agree": 2, "disagree": 0}, "on_each_pair's_order": {"disagree": 0}}, "DD-r²SCAN against HSE06": {"on_each_member's_sign": {"agree": 2, "disagree": 0}, "on_each_pair's_order": {"disagree": 0}, "mean_difference": 0.52, "mean_absolute_difference_as_percent_of_the_mean_size": 45.2, "mean_absolute_difference_in_changes_between_members_as_percent_of_their_mean_size": 30.0}, "HISS against HSE06": {"on_each_member's_sign": {"agree": 2, "disagree": 0}, "on_each_pair's_order": {"disagree": 0}, "mean_difference": 0.415, "mean_absolute_difference_as_percent_of_the_mean_size": 36.1, "mean_absolute_difference_in_changes_between_members_as_percent_of_their_mean_size": 35.0}, "r²SCAN against HSE06": {"on_each_member's_sign": {"agree": 2, "disagree": 0}, "on_each_pair's_order": {"disagree": 0}, "mean_difference": -0.675, "mean_absolute_difference_as_percent_of_the_mean_size": 58.7, "mean_absolute_difference_in_changes_between_members_as_percent_of_their_mean_size": 5.0}}}, {"quantity": "the classical barrier to capturing a hole, in eV, where the level is in the gap and the curves give one under 2.5", "methods_and_checks": ["DFT, in supercells of 120 to 224 sites, with the screened hybrid HSE06, r²SCAN with 1/ε∞ of exact exchange (DD-r²SCAN), the middle-range hybrid HISS and plain r²SCAN. Each has its own band edges and its own curves, along the line between the two charges' minima. A small v is a vacancy. These missed their lab check: half of 16 in HSE06 were 0.12 to 2.3 eV where the measured activation energy is under 0.09, so a high one doesn't show that the real capture is slow."], "members": [{"member": "(+1/0)", "note": "Its own record has further notes. HSE06's, DD-r²SCAN's and HISS's rest on an extended curve.", "DD-r²SCAN": 0.03, "HISS": 0.09}, {"member": "(0/-1)", "note": "Its own record has further notes. HSE06's is 0.1 to 0.2, by where the extension begins. DD-r²SCAN's, HISS's and r²SCAN's rest on an extended curve.", "HISS": 0.05, "r²SCAN": 0.04}]}]}